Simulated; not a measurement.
{"formula": "Mg2Rh3Zn", "space_group": "Cmmm", "property": "surface energy and work function", "of": {"face": "(1 1 0)", "terminations": ["Rh, with Mg at 0.68 Å, Rh at 1.38 Å and Zn at 2.04 Å beneath it as cut", "Mg, with Rh at 0.70 Å and Zn at 1.36 Å beneath it as cut"]}, "method": {"name": "r²SCAN on a slab", "program": "dft", "known_error": "In our r²SCAN tests, work functions were 0.2 eV too low on average and up to 0.7 (37 faces of 16 crystals), and five elements' mean surface energies within 21% of measurement; compounds' are untested."}, "notes": ["The surface stress is rough: in our test on one face of a metal, it went from 0.8 to 1.9 N/m with the mesh and the thickness.", "The cut breaks 28.7 Mg–Rh (2.64 to 2.65 Å), 14.4 Rh–Rh (2.99 to 3.14 Å), 9.6 Mg–Zn (3.05 Å), 9.6 Rh–Zn (2.64 Å) and 4.8 Mg–Mg (3.03 Å) bonds per nm², for the two new faces together.", "The slab's two sides differ, so its energy and stress are their means, and any pair of numbers is in the order of the terminations.", "The slab is bare and stoichiometric. A learned potential (PET-OMat) chose its cut and starting positions, from which r²SCAN relaxed it, with its middle held. A reconstruction may have been missed, and no other thickness was tried."], "structure": {"cell": {"a": 4.298, "b": 12.919, "c": 3.07}, "sites": [["Mg", "4i", 0, 0.3325, 0], ["Rh", "2c", 0.5, 0, 0.5], ["Rh", "4j", 0, 0.1615, 0.5], ["Zn", "2a", 0, 0, 0]], "relaxed_in": "r²SCAN", "starting_structure": "a calculated one from the Alexandria database", "slab": {"atoms": 24, "thickness_A": 16.3, "surface_cell": {"a": 3.07, "b": 6.81, "gamma": 90.0}}}, "values": {"mean_surface_energy_J_per_m2": 1.9, "work_function_eV": [4.3, 3.69], "mean_tensile_surface_stress_averaged_over_directions_N_per_m": 1.5, "outer_atoms_move_out_from_slab_middle_A": [{"Rh": -0.32}, {"Mg": 0.0}]}, "ground_state": {"method": "r²SCAN", "program": "dft", "energy_above_hull_meV_per_atom": 0, "magnetic_order": "none"}, "notes_on_the_results": {"notes": ["Another cut of this face gives 1.89 J/m²."]}, "run_times": {"this_property": ["The learned potential PET-OMat, first guess at the structure, which DFT may not use (6 atoms): 6 s on 4 vCPUs (Intel Xeon).", "The learned potential PET-OMat, screening and relaxations of candidate slabs, 3 runs (at most 112 atoms): from 44 s (1 face) to 2.4 min (13 faces) on 16 vCPUs, summing to 4.0 min.", "r²SCAN relaxation in a fixed cell, 5 runs (cell with vacuum): from 8 s (12 atoms, 108 k-points, 4 steps) to 1.8 min (60 atoms, 27 k-points, 7 steps) on 16 vCPUs, summing to 4.8 min.", "r²SCAN single point, 3 runs: from 40 s (12 atoms, 234 k-points, cell with vacuum) to 46 s (6 atoms, 2,304 k-points) on 4 vCPUs (Intel Xeon), summing to 2.2 min.", "r²SCAN single point, 7 runs: from 11 s (6 atoms, 2,574 k-points) to 2.8 min (60 atoms, 65 k-points, cell with vacuum) on 16 vCPUs, summing to 9.1 min.", "Together these used 4.9 vCPU-hours.", "These runs were for 5 cuts of its faces together."]}}